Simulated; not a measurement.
{"formula": "PbCdOCl2", "space_group": "P2_1/c", "property": "lattice thermal conductivity", "of": {"temperature_K": 600}, "method": {"name": "the phonons' Boltzmann equation with three-phonon, four-phonon and isotope scattering, and wave-like tunnelling between branches, on forces from r²SCAN", "program": "The DFT code, phono3py 4.13 and FourPhonon 1.3, with our own scripts for the force constants", "known_error": "In our tests near 300 K, some in PBEsol, crystals that were too anharmonic for this method or had imaginary modes came out at 0.3 to 4 times the measured value."}, "notes": ["The crystal is taken as perfectly ordered, and any mixing of its elements on one kind of site, as in a solid solution, would usually lower the conductivity, and greatly if their masses differ widely.", "Wavevectors q are in the reciprocal axes of the conventional cell.", "The vibrations are calculated without spin–orbit coupling, which can shift them with such heavy atoms.", "The remaining notes are on the crystal's structure and ground state.", "The gap in r²SCAN is typically 20 to 30% too narrow, by our tests.", "With spin–orbit coupling a gap in r²SCAN is usually too narrow, so it needn't be nearer the real one than the gap without."], "caution": "Some of these results are doubtful; see the notes after them.", "values": {"conductivity_W_per_m_K": null}, "structure": {"cell": {"a": 6.37, "b": 12.135, "c": 5.972, "beta": 95.63}, "sites": [["Pb", "4e", 0.1719, 0.1444, 0.3228], ["Cd", "4e", 0.4676, 0.6514, 0.6263], ["O", "4e", 0.3518, 0.2456, 0.5933], ["Cl", "4e", 0.0892, 0.6565, 0.7091], ["Cl", "4e", 0.3792, 0.5389, 0.2353]], "relaxed_in": "r²SCAN", "starting_structure": "a calculated one from the Open Quantum Materials Database"}, "ground_state": {"method": "r²SCAN", "program": "dft", "energy_above_hull_meV_per_atom": 1, "magnetic_order": "none"}, "notes_on_the_results": {"notes": ["The conductivity isn't settled, since in displacements as large as thermal motion's at 600 K the cubic forces are 31.6% of the harmonic ones, and we trust force constants of the lattice at rest only up to 30%. The fitted force constants give no imaginary phonon.", "Its phonons' widths are on average 13.3% of their frequencies, where we trust this perturbation theory only up to 8%. The solution itself came to 0.54 W/(m K), as a mean over directions. That and the figures below may be far off, and count as no values. In our tests, crystals that were too anharmonic mostly came out at 0.4 to 0.9 times their measured conductivities, but CuI at 4 times. The force constants were fitted to the forces in 70 randomly displaced supercells, with Born charges found by perturbation theory with r²SCAN.", "By direction, the solution came to 0.44 W/(m K) along a, 0.40 along b and 0.78 along c.", "The heat capacity is 1.76 MJ/(m³ K). In displacements as large as classical thermal motion's, the cubic forces are 32% of the harmonic ones. The strongest bonds set that figure, which says little of a loosely held atom. Over all the modes, most of which carry little heat, the phonons' widths are on average 13.3% of their frequencies. Four-phonon collisions make 23% of the scattering of those that carry the heat.", "Half of the heat is carried by phonons below 27 cm⁻¹, and nine tenths below 369, in a spectrum that reaches 504 and whose widest gap runs from 266 to 325. Half is carried by free paths of over 4.9 nm, in modes that hold 1.1% of the heat capacity. Half is carried by phonons that are faster than 1.4 km/s, and half by those that live longer than 3.1 ps. These medians follow whichever modes still carry the heat, so more scattering can raise them.", "By frequency, in steps of 50 cm⁻¹ from zero, the shares of the heat are 73, 10, 3, 1, 1, 0, 1, 4 and 4%, with 4% above 450. By branch, counted from the lowest at each wavevector, the first 6 carry 17, 21, 17, 5, 3 and 4%, and the other 54 together 33%.", "These are the 8 modes with the largest shares of the heat on this mesh of 315 wavevectors, each with its number of equivalent wavevectors, its frequency, speed and lifetime, and their joint share: branch 3 at q = (0, 0, 1/9), ×2, 21 cm⁻¹, 3.1 km/s, 10 ps, 3.3%; branch 3 at q = (0, 1/5, 0), ×2, 14 cm⁻¹, 2.4 km/s, 20 ps, 3.1%; branch 3 at q = (0, 1/5, 1/9), ×4, 23 cm⁻¹, 2.8 km/s, 6.8 ps, 2.8%; branch 2 at q = (0, 1/5, 1/9), ×4, 14 cm⁻¹, 1.7 km/s, 17 ps, 2.5%; branch 2 at q = (0, 0, 1/9), ×2, 9 cm⁻¹, 1.4 km/s, 33 ps, 2.2%; branch 3 at q = (1/7, 0, 0), ×2, 23 cm⁻¹, 2.7 km/s, 6.5 ps, 1.9%; branch 1 at q = (0, 1/5, 0), ×2, 7 cm⁻¹, 1.2 km/s, 40 ps, 1.7%; branch 1 at q = (0, 1/5, 1/9), ×4, 12 cm⁻¹, 1.3 km/s, 16 ps, 1.5%. The modes nearest Γ also stand for the longer waves that the mesh misses, so their shares, and those of the lowest frequencies, depend on the mesh. The four-phonon rates are sampled at random, so the lifetime and share of a mode that is scattered mostly that way can be far off.", "It would be 18% higher without four-phonon scattering, the same with one isotope of each element, and the same by relaxation times, which treat every collision as resisting the flow. Tunnelling between modes gives 42% of it, or 0.23 W/(m K), which is left out of the shares of the heat above. Our own correction for the longest sound waves, which phono3py's mesh samples poorly, gives 8% of the conductivity. In grains of 100 nm, whose walls scatter every phonon, it is 0.51 W/(m K), or 94% as much. That includes 0.23 W/(m K) of tunnelling, which was calculated again with the walls' scattering added to the modes' widths. Of the heat in those grains, tunnelling aside, half is carried below 30 cm⁻¹ and nine tenths below 386, and the lowest three branches carry 51%. With tunnelling, the conductivity within such a grain is 0.42 W/(m K) along a, 0.37 along b and 0.74 along c. Tunnelling isn't calculated again for the mean values without four-phonon scattering and with one isotope of each element, but is held at 0.23 W/(m K).", "By the fitted force constants, the lowest optical mode at Γ is 25 cm⁻¹, moving the atoms mostly along c, with 68% of its kinetic energy on Pb and 23% on Cd; and the lowest mode of the waves that double the cell, at q = (0, 1/2, 0), is 17 cm⁻¹, moving the atoms mostly along c, with 58% of its kinetic energy on Pb, 27% on Cd and 11% on Cl. Under 40 cm⁻¹ the fit can be off by tens of cm⁻¹, and can hide a weak instability. A mode can be low because its atoms are heavy, so these shares needn't show which atom is held most loosely.", "At 600 K its phonons are strongly damped. Heat then also shifts their frequencies, which is left out, and can change the value by a third or more.", "A separate calculation of its harmonic spectrum, by frozen waves, found no imaginary mode at its own wavevectors."]}, "run_times": {"this_property": ["Drawing of randomly displaced supercells: 1 s on 4 vCPUs (AMD EPYC).", "r²SCAN single point, 60 runs: from 10 s (80 atoms, 2 k-points) to 36 s (100 atoms, 6 k-points) on 16 vCPUs, summing to 15 min.", "r²SCAN single point, 14 runs (60 atoms, 2 k-points): 18 to 27 s each on 4 vCPUs (AMD EPYC), summing to 5.1 min.", "r²SCAN DFPT permittivity and Born charges with their ground state (20 atoms, 24 k-points, further k-points of its own for the field's response): 3.3 min on 4 vCPUs (Intel Xeon).", "phono3py and FourPhonon, phonon Boltzmann transport with three-phonon scattering and randomly sampled four-phonon processes, after a fit of force constants to given forces (20 atoms, 315 three-phonon q-points): 7.7 min on 16 vCPUs (AMD EPYC).", "Together these used 6.6 vCPU-hours."]}}